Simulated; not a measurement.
{"formula": "RbCrP2Se5S2", "space_group": "C2", "property": "effective masses", "method": {"name": "r²SCAN+rVV10 without spin–orbit coupling or phonons, as the bare bands' conductivity masses, averaged over each edge's carriers at 300 K", "program": "The DFT code and BoltzTraP2 26.3.1"}, "notes": ["A carrier's mass is the harmonic mean over directions.", "The distance to the next band is the least at one k-point, among the states within 0.1 eV of the edge.", "The moments are held in their order, which a real crystal may have lost at 300 K. Another order, even of nearly the same energy, can halve or double a heavy mass.", "The remaining notes are on the crystal's structure and ground state.", "Without a U, the gap in r²SCAN+rVV10 of a compound with moments on an open d shell can be several times too narrow.", "r²SCAN+rVV10 can choose the wrong magnetic order, or give one to a crystal that really has none."], "caution": "Some of these results are doubtful; see the notes after them.", "structure": {"cell": {"a": 8.9, "b": 9.87, "c": 6.728, "beta": 99.9}, "sites": [["Rb", "2a", 0, 0, 0], ["Cr", "2b", 0, 0.5171, 0.5], ["P", "4c", 0.2073, 0.1645, 0.5777], ["Se", "2b", 0, 0.0229, 0.5], ["Se", "4c", 0.1505, 0.343, 0.7402], ["Se", "4c", 0.1836, 0.6933, 0.6862], ["S", "4c", 0.1503, 0.5409, 0.2364]], "relaxed_in": "r²SCAN+rVV10", "starting_structure": "a calculated one from the Open Quantum Materials Database"}, "values": {"electron_mass_mₑ": 6.1, "electron_masses_by_direction_mₑ": {"along b": 2.4, "at 13° from the normal to the bc plane": 23, "at 13° from c": 33}, "electron_density_of_states_mass_mₑ": 8.3, "effective_density_of_conduction_states_at_300_K_per_cm3": 6e+20, "distance_to_the_next_conduction_band_of_its_spin_eV": 0.01, "hole_mass_mₑ": 7.4, "hole_masses_by_direction_mₑ": {"at 13° from [101]": 5.9, "along b": 6.9, "at 3° from [10−1]": 11}, "hole_density_of_states_mass_mₑ": 8.8, "effective_density_of_valence_states_at_300_K_per_cm3": 6.5e+20, "distance_to_the_next_valence_band_of_its_spin_eV": 0.01}, "ground_state": {"method": "r²SCAN+rVV10", "program": "dft", "energy_above_hull_meV_per_atom": 1, "magnetic_order": "antiferromagnetic"}, "notes_on_the_results": {"notes": ["The magnetic cell is twice as large as the crystal's primitive cell. That folds the bands, so the next band can be the same one, brought from another wavevector.", "The remaining notes are on the crystal's structure and ground state.", "The crystal's relaxation moved far from the starting structure."], "on_the_method": {"known_error": "We have no test on magnets or on bands as narrow as its electrons' and holes', whose masses depend strongly on the functional, and whose real carriers often hop as small polarons."}}, "run_times": {"this_property": ["r²SCAN+rVV10 single point with band energies, 6 runs (22 atoms, 72 k-points, spin-polarised): from 25 s (bands at 1 k-point) to 4.9 min (bands at 320 k-points) on 16 vCPUs (Intel Xeon), summing to 18 min.", "BoltzTraP2, band interpolation and Boltzmann transport (22 atoms, 22 bands, 379 irreducible k-points): 10 s on 4 vCPUs (AMD EPYC).", "Together these used 4.9 vCPU-hours."]}}